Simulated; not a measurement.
{"formula": "Nd2Zr2O7", "space_group": "Fd-3m", "property": "the electronic and static permittivities, Born charges and optical vibrations at Γ", "method": {"name": "the dielectric response, starting from the crystal as relaxed in HSEsol", "program": "our DFT code", "run_in": "HSEsol", "as_run": ["Our DFT code calculated the response to a field and the vibrations at Γ by perturbation theory in HSEsol, for the relaxed crystal. The force constants come from a coarser k-mesh than usual, and are corrected by the change that r²SCAN shows between the two."], "by_quantity": ["birefringence: HSEsol, of the electrons alone, at long wavelengths; in size", "refractive index: HSEsol, of the electrons alone, at long wavelengths"], "in_general": "Perturbation theory gives the electronic permittivity and, except in most magnets, the Born charges. Where it can't take the ground state's functional, another stands in. Harmonic vibrations give the ions' part. Against measurements, r²SCAN's electronic permittivity was typically 5% off (HSE06's 2%), at worst 31% high or 66% low, and the top frequency 3%. Across 120 crystals, r²SCAN's static permittivity was typically 4% off below 20, and 21% above. Our DFT code gives the electrons' response and force constants. A repeat uses VASP. Our own scripts take slopes where runs give only forces or Berry phases, impose symmetry and sum rules, find the modes, and apply Gonze and Lee's formulas.", "caveats": ["Our PAW files hold the 4f electrons of Nd in the core, as those of a trivalent ion, so its 4f moments and levels are left out unless a method treats that shell by name."]}, "notes": ["Our DFT code calculated the response to a field and the vibrations at Γ by perturbation theory in HSEsol, for the relaxed crystal. The force constants come from a coarser k-mesh than usual, and are corrected by the change that r²SCAN shows between the two."], "values": {"electronic_permittivity": 4.22, "static_permittivity": 29.3, "refractive_index": 2.054, "birefringence": 0, "lowest_optical_vibration_at_Γ_in_cm⁻¹": 50, "highest_vibration_at_Γ_without_the_longitudinal_shift_in_cm⁻¹": 774, "highest_vibration_at_Γ_with_the_longitudinal_shift_in_cm⁻¹": 774}, "structure": {"origin_choice": 2, "cell": {"a": 10.607}, "sites": [["Nd", "16c", 0, 0, 0], ["Zr", "16d", 0.5, 0.5, 0.5], ["O", "8a", 0.125, 0.125, 0.125], ["O", "48f", 0.4153, 0.125, 0.125]], "relaxed_in": "HSEsol", "starting_structure": "a measured one from the Crystallography Open Database"}, "notes_on_the_results": {"notes": ["Electronic permittivity ε∞, with the ions held: 4.22. Well below the gap and above the vibrations, the mean gives a refractive index of 2.054.", "Born charges in e, as means over directions: Nd +4.06, Zr +5.50 (principal values +4.79, +5.86 and +5.86), O1 −2.76, O2 −2.73 (principal values −3.84, −2.43 and −1.91).", "Static permittivity, with the ions free and the cell held: 29.3. Of the 25.1 that the ions add to the mean, 7.50 comes from the vibration at 199 cm⁻¹ (kinetic energy 50% Zr and 41% O), 6.99 from that at 342 cm⁻¹ (50% Zr and 41% O) and 6.21 from that at 128 cm⁻¹ (81% Nd and 12% O). The lowest vibration that adds 0.1 or more is at 98 cm⁻¹ (45% Zr, 43% Nd and 13% O), and adds 3.58. The polar vibrations' mean frequency, weighted by what each adds and taken over inverse squares, is 158 cm⁻¹.", "Optical vibrations at Γ, without the longitudinal shift, run from 50 to 774 cm⁻¹, and number 63. The lowest one's kinetic energy is 99% Nd, and the highest one's 100% O. With the field that a long polar wave brings, the polar vibrations reach 688 cm⁻¹ at most, so the highest frequency is still the 774 of one that isn't polar."]}, "run_times": {"this_calculation": ["Our DFT code, HSEsol DFPT Γ-point phonons with their ground state (22 atoms, 16 k-points): 14 min on 16 vCPUs (Intel Xeon).", "Our DFT code, r²SCAN DFPT Γ-point phonons with their ground state, 2 runs (22 atoms): 48 s (16 k-points) and 1.8 min (3×3×3 k-mesh) on 16 vCPUs.", "Our DFT code, HSEsol single point (22 atoms, 2×2×2 k-mesh): 30 s on 16 vCPUs (Intel Xeon).", "Our DFT code, HSEsol DFPT permittivity and Born charges with their ground state (22 atoms, 2×2×2 k-mesh, 4×4×4 k-mesh for the field's response in a reduced basis, 2×2×2 k-mesh for the exact exchange in that response): 11 min on 16 vCPUs (Intel Xeon).", "Together these used 7.4 vCPU-hours."]}}